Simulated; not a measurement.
{"formula": "LaMg3Pd2", "space_group": "C2/m", "property": "orbital make-up of the electronic states", "method": {"name": "r²SCAN, with Löwdin's projections of the states", "program": "our DFT code", "known_error": "In our tests on 61 crystals, our DFT code and VASP agreed within 0.05 eV on a centre and 1 point on a share nine times in ten, but another choice of orbitals often changes a share by 10 to 60% of itself, and typically moves a centre by 0.1 eV, or by 0.3 for an early metal's d and 0.7 for a metal's p."}, "notes": ["Our DFT code projects the states on free atoms' orbitals, made orthogonal by Löwdin's method, and our own script averages over energy, so counts and shares are approximate.", "A shell's centre is the mean energy of the middle 80% of its filled states, over all its element's atoms, and its marks are the means around their 10% and 90% points. Its count includes its share of the bonds, so a formally empty shell has one too.", "Energies are from the Fermi level, and states are counted down to −12 eV, or −17 for La 5d. A shell may have gaps between its marks, so its centre is a mean and needn't be a level. Weight in a distant band can pull a mark far out, and the centre too.", "Densities of states are of both spins, and are converged to about 5%, except beside narrow peaks and in dips. Those at the Fermi level are averaged over about 0.1 eV, so beside a steep edge they take in its tail.", "The d shell of La is wide enough to take in part of the neighbours' states, so its weight in the filled states and at the Fermi level can be too high.", "The f shell of La is empty in the free atom, so its count is mixed in from other states, and its weight in the filled states and at the Fermi level depends much on the projection."], "caution": "Some of these results are doubtful; see the notes after them.", "structure": {"cell": {"a": 16.845, "b": 4.212, "c": 8.731, "beta": 121.34}, "sites": [["La", "4i", 0.1396, 0, 0.2027], ["Mg", "4i", 0.0393, 0, 0.7028], ["Mg", "4i", 0.3191, 0, 0.0912], ["Mg", "4i", 0.3879, 0, 0.4899], ["Pd", "4i", 0.2053, 0, 0.7257], ["Pd", "4i", 0.4935, 0, 0.1491]], "relaxed_in": "r²SCAN", "starting_structure": "a calculated one from the Alexandria database"}, "values": {"filled_shells": {"La 5d": {"electrons_per_atom": 2.2, "centre_eV": -2.04, "lower_mark_eV": -4.2, "upper_mark_eV": -0.3}, "La 4f": {"electrons_per_atom": 0.2, "centre_eV": -1.94, "lower_mark_eV": -3.8, "upper_mark_eV": -0.2}, "Pd 4d": {"electrons_per_atom": 9.5, "centre_eV": -3.34, "lower_mark_eV": -4.1, "upper_mark_eV": -2.6}}, "states_at_the_fermi_level_per_eV_per_atom": 0.48, "mean_states_per_eV_per_atom_in_ranges_from_the_fermi_level": {"−1.5 to 0 eV": 0.4, "−0.3 to 0 eV": 0.44, "0 to 0.3 eV": 0.51, "0 to 1.5 eV": 0.65}, "shares_at_the_fermi_level_percent": {"La 5d": 33, "Pd 4d": 8, "La 4f": 3, "the rest": 55}, "states_at_the_fermi_level_per_eV_per_atom_of_its_element": {"La 5d": 0.96, "La 4f": 0.099, "Pd 4d": 0.12}}, "ground_state": {"method": "r²SCAN", "program": "our DFT code", "energy_above_hull_meV_per_atom": 61, "magnetic_order": "none"}, "notes_on_the_results": {"notes": ["Within 1.5 eV of the Fermi level the density of states, per eV and atom and averaged over about 0.1 eV, is highest (0.78) at +0.50 eV. Within 1.5 eV of the Fermi level it is lowest (0.33) at −1.40 eV.", "The rest of the states lies in shells that aren't named, such as most elements' outer s, or in no orbital, as between the atoms. At the Fermi level it is so large that the named shells are a poor description. Most metals' empty p shells aren't projected on, so their neighbours' counts and shares take in part of that weight.", "The remaining notes are on the crystal's structure and ground state.", "Another structure of this formula, one from Alexandria in space group P6/mmm, lies 41 meV per atom below the crystal."]}, "run_times": {"this_property": ["Our DFT code, r²SCAN single point with density of states (12 atoms, 9×9×9 k-mesh, 17×17×17 k-mesh for the density of states): 4.9 min on 16 vCPUs (Intel Xeon)."]}}